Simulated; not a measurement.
{"material": "P6₃/mcm Sc₅Si₃(0001) on P6₃/mmc La(0001)", "family": "joints between two conductors", "design": {"substrate": "La", "film": "Sc5Si3", "fit": 1}, "method": "One abrupt interface between two stoichiometric slabs in vacuum, at 0 K, with the film strained to the substrate. Indices are on the axes of each space group's standard setting. Each crystal was relaxed beforehand in r²SCAN+rVV10 in VASP. The learned potential PET-MAD ranked its faces and endings, and with D3 chose the arrangement, and but for magnetic metals and some other magnets set the film's thinning and inner displacements and each slab's far face, which DFT holds as they are. r²SCAN+rVV10 in our DFT code (PAW, 480 eV, dipole correction) relaxed up to 6 Å on each side of the interface, and the same atoms of each slab alone, for up to three pairs of endings. The values are those of the pair with the highest work of separation less the cost of its two cuts, which is the potential's less what the bare slabs gain in DFT.", "check_against_measurements": {"summary": "The works were compared with published values for 30 pairs. The 6 pairs of solid elements, whose values rest on estimated surface energies, were 0.27 J/m² off (root mean square), but the 24 of a metal on a carbide, nitride or boride, mostly measured as liquid drops and then raised by 28% (the median by which the solid metals' calculated surface energies exceed their liquids' measured surface tensions), were 1.3 J/m² too high on average, and their differences hardly beat predicting none (1.15 against 1.26 J/m²). The work functions of 41 faces, nearly all of elements, were 0.31 eV off, and 0.11 eV too low on average. Works between other compounds, and the distance, are unchecked. About a fifth of the library was added after this comparison: most of its magnets, ordered alloys and semimetals, every crystal of over 24 atoms, and those with Pr, Nd or a noble gas.", "properties": {"work of separation": {"bar": "missed, with an error in a change of 1.18 J/m², against a bar of 0.45 and 1.44 for predicting no change", "least_change_taken_as_resolved": "1.45 J/m²"}, "contact potential": {"bar": "missed, with an error in a change of 0.41 eV, against a bar of 0.30 and 0.82 for predicting no change", "least_change_taken_as_resolved": "0.45 eV"}}}, "warnings": ["Nothing tests how far the two crystals would react in time, or whether this interface could be grown. Other faces, endings or oxygen contents can give very different values."], "caution": "Some of these results are doubtful; see the notes after them.", "substrate": {"formula": "La", "space_group": "P6_3/mmc", "lattice_lengths_A": [3.75, 3.75, 11.956], "face": "(0001)", "cells_in_the_ending": 1, "outer_planes_before_relaxing": "La, La at 3.0 Å", "bare_work_function_eV": 3.34}, "film": {"formula": "Sc5Si3", "space_group": "P6_3/mcm", "lattice_lengths_A": [7.882, 7.882, 5.826], "face": "(0001)", "cells_in_the_ending": 1, "outer_planes_before_relaxing": "Sc₃Si₃, Sc₂ at 1.5 Å, Sc₃Si₃ at 2.9 Å", "on_the_relaxed_bare_face": "each element's outermost atom lies at a depth of 0.0 Å for Si and 0.0 Å for Sc", "note": "The lattice lengths are the unstrained crystal's, and the bare levels the strained film's.", "bare_work_function_eV": 4.21}, "fit": "3 cells of Sc₅Si₃(0001) on 13 of La(0001), with [10-10] along [7-5-20], in 158.3 Å² and 148 atoms; the film is strained by −1.0% and −1.0% in the plane and +0.5% along its normal", "values": {"work_of_separation_J_per_m2": 2.17, "shortest_distance_across_A": 2.99, "contact_potential_eV": 0.87}, "standard_errors": {}, "definitions": {"work_of_separation_J_per_m2": "The energy to part the interface into two relaxed slabs, with the film still strained.", "shortest_distance_across_A": "The shortest distance between an atom of the substrate and one of the film.", "contact_potential_eV": "The film's work function less the substrate's, on the bare faces that join."}, "search": ["the learned potential PET-MAD, with D3's dispersion, relaxed 64 placings of 3 pairs of endings, and has a work of separation of 2.35 J/m² for this one", "La ends, before relaxing and in one cell of its face, in La, La at 3.0 Å", "Sc₅Si₃ ends, before relaxing and in one cell of its face, in Sc₃Si₃, Sc₂ at 1.5 Å, Sc₃Si₃ at 2.9 Å"], "other_endings": ["in the same DFT with Sc₅Si₃ ending in Sc, Sc₃Si₃ at 1.5 Å, Sc₂ at 2.9 Å (the cut goes through a plane of Sc₂, and leaves it partly filled, with Sc), which ranks 0.22 J/m² behind: contact potential −0.65 eV and work of separation 1.93 J/m², with a bare work function of 2.69 eV for Sc₅Si₃ and Sc–La nearest across (its joined cell's furthest atom, of La, moved 1.70 Å; less sure, for a rearranged joined cell)", "in the same DFT with Sc₅Si₃ ending in Sc₂, Sc₃Si₃ at 1.5 Å, Sc₂ at 2.9 Å, which ranks 0.33 J/m² behind: contact potential −0.85 eV and work of separation 1.83 J/m², with a bare work function of 2.50 eV for Sc₅Si₃ and Sc–La nearest across (its joined cell's furthest atom, of La, moved 1.54 Å; less sure, for a rearranged joined cell, a slab that may have changed form and an unsettled relaxation)"], "bonding": "shortest distance across 2.99 Å (Si–La, the film's atom first); contacts within 1.17 times their covalent radii and 0.7 Å of both atoms' shortest: Si–La 14.5 per nm² at 2.99–3.57 Å, Sc–La 17.1 per nm² at 3.08–3.86 Å", "structure": {"cell_A": [[-3.75, 12.991, 0.0], [-9.376, -9.743, 0.0], [0.0, 0.0, 34.56]], "symbols": "La La La La La La La La La La La La La La La La La La La La La La La La La La La La La La La La La La La La La La La La La La La La La La La La La La La La Sc Sc Sc Sc Sc Si Si Si Sc Sc Sc Sc Sc Si Si Si Sc Sc Sc Sc Sc Si Si Si Sc Sc Sc Sc Sc Si Si Si Sc Sc Sc Sc Sc Si Si Si Sc Sc Sc Sc Sc Si Si Si Sc Sc Sc Sc Sc Si Si Si Sc Sc Sc Sc Sc Si Si Si Sc Sc Sc Sc Sc Si Si Si Sc Sc Sc Sc Sc Si Si Si Sc Sc Sc Sc Sc Si Si Si Sc Sc Sc Sc Sc Si Si Si", "substrate_atoms": 52, "positions_from_the_learned_potential_A": [[-7.5, -4.34, 6.57], [-7.49, -6.51, 9.34], [-5.86, -5.3, 12.11], [-8.17, -6.13, 14.85], [-9.37, -1.09, 6.57], [-9.36, -3.26, 9.34], [-7.62, -2.55, 12.58], [-9.98, -3.13, 15.77], [-11.25, 2.16, 6.57], [-11.24, -0.01, 9.34], [-9.0, 1.28, 12.83], [-11.22, 0.9, 15.79], [-5.62, -1.09, 6.57], [-5.61, -3.26, 9.34], [-3.87, -2.4, 12.66], [-5.76, -4.08, 15.82], [-7.5, 2.16, 6.57], [-7.49, -0.01, 9.34], [-5.41, 0.72, 12.42], [-7.2, -0.57, 15.24], [-9.37, 5.41, 6.57], [-9.36, 3.24, 9.34], [-7.33, 4.27, 12.17], [-8.72, 4.2, 15.76], [-3.75, 2.16, 6.57], [-3.74, -0.01, 9.34], [-1.67, 1.14, 12.61], [-3.01, -0.88, 15.77], [-5.62, 5.41, 6.57], [-5.61, 3.24, 9.34], [-3.81, 4.17, 12.18], [-5.95, 2.48, 15.0], [-7.5, 8.65, 6.57], [-7.49, 6.48, 9.34], [-5.44, 7.8, 12.06], [-7.33, 6.85, 14.7], [-9.37, -7.58, 6.57], [-13.11, 3.24, 9.34], [-10.96, 4.32, 12.5], [-9.09, -9.06, 15.28], [-1.87, 5.41, 6.57], [-1.86, 3.24, 9.34], [-9.92, -5.2, 12.4], [-2.82, 3.03, 15.51], [-3.75, 8.65, 6.57], [-3.74, 6.48, 9.34], [-11.17, -1.7, 12.6], [-3.96, 5.96, 14.73], [-1.87, -1.09, 6.57], [-5.61, 9.73, 9.34], [-3.59, 11.25, 12.36], [-4.81, 9.33, 14.78], [-5.82, -4.38, 27.99], [-8.31, 4.28, 27.99], [-6.61, 1.8, 26.36], [-5.69, -1.37, 26.36], [-7.02, 7.0, 26.36], [-7.82, -3.09, 26.63], [-9.32, 2.12, 26.63], [-9.68, 6.23, 26.63], [-8.31, 4.28, 25.09], [-5.81, -4.38, 25.09], [-7.52, -1.89, 23.58], [-6.56, 8.84, 23.58], [-7.12, -7.1, 23.58], [-8.2, -4.65, 23.64], [-10.48, 3.23, 23.63], [-8.14, 6.68, 23.64], [-5.8, -4.38, 22.18], [-8.3, 4.28, 22.16], [-6.61, 1.8, 20.74], [-5.68, -1.35, 20.77], [-7.0, 7.0, 20.71], [-7.8, -3.03, 20.77], [-9.29, 2.09, 20.71], [-9.74, 6.23, 20.75], [-8.36, 4.34, 19.21], [-5.81, -4.39, 19.23], [-7.51, -1.89, 18.15], [-6.56, 8.85, 17.89], [-7.13, -7.11, 18.03], [-8.15, -4.62, 17.79], [-10.54, 3.18, 17.89], [-8.2, 6.68, 17.74], [-3.94, 3.2, 27.99], [-2.69, -1.13, 27.99], [-4.73, 9.38, 26.36], [-3.82, 6.21, 26.36], [-1.39, 1.59, 26.36], [-5.94, 4.49, 26.63], [-3.7, -3.29, 26.63], [-4.05, 0.82, 26.63], [-2.69, -1.13, 25.09], [-3.94, 3.2, 25.09], [-5.64, 5.68, 23.58], [-10.31, -6.31, 23.58], [-5.24, 0.48, 23.58], [-6.33, 2.93, 23.64], [-4.85, -2.18, 23.63], [-2.51, 1.26, 23.64], [-3.95, 3.21, 22.14], [-2.71, -1.14, 22.18], [-4.74, 9.36, 20.75], [-3.83, 6.21, 20.69], [-1.39, 1.59, 20.78], [-5.93, 4.54, 20.65], [-3.65, -3.33, 20.69], [-4.1, 0.83, 20.68], [-2.66, -1.17, 19.22], [-3.91, 3.25, 19.12], [-5.66, 5.65, 17.84], [-10.22, -6.33, 18.01], [-5.24, 0.53, 18.0], [-6.39, 2.98, 17.97], [-4.86, -2.13, 17.92], [-2.48, 1.23, 17.95], [-11.44, 1.03, 27.99], [-10.19, -3.29, 27.99], [-8.48, -5.78, 26.36], [-11.32, 4.04, 26.36], [-8.89, -0.58, 26.36], [-4.07, 12.06, 26.63], [-1.82, 4.29, 26.63], [-11.55, -1.34, 26.63], [-10.19, -3.3, 25.09], [-11.44, 1.03, 25.09], [-9.39, -9.47, 23.58], [-8.43, 1.27, 23.58], [-3.37, 8.05, 23.58], [-4.45, 10.51, 23.64], [-2.98, 5.4, 23.63], [-10.01, -0.9, 23.64], [-11.43, 1.01, 22.18], [-10.21, -3.3, 22.17], [-8.48, -5.78, 20.78], [-11.32, 4.04, 20.79], [-8.9, -0.57, 20.77], [-4.05, 12.11, 20.8], [-1.78, 4.25, 20.72], [-11.61, -1.37, 20.68], [-10.18, -3.32, 19.21], [-11.48, 1.0, 19.22], [-9.41, -9.49, 18.24], [-8.42, 1.28, 17.98], [-3.37, 8.05, 17.89], [-4.44, 10.58, 17.64], [-2.89, 5.39, 17.71], [-9.98, -0.91, 17.9]], "relaxed_positions_A": [[-7.5, -4.34, 6.57], [-7.49, -6.51, 9.34], [-5.69, -5.4, 12.15], [-8.12, -6.19, 14.95], [-9.37, -1.09, 6.57], [-9.36, -3.26, 9.34], [-7.5, -2.41, 12.4], [-10.04, -3.1, 15.84], [-11.25, 2.16, 6.57], [-11.24, -0.01, 9.34], [-9.19, 1.24, 12.68], [-11.19, 0.87, 15.87], [-5.62, -1.09, 6.57], [-5.61, -3.26, 9.34], [-3.81, -2.39, 12.51], [-5.87, -4.06, 15.94], [-7.5, 2.16, 6.57], [-7.49, -0.01, 9.34], [-5.45, 0.91, 12.33], [-7.19, -0.57, 15.26], [-9.37, 5.41, 6.57], [-9.36, 3.24, 9.34], [-7.35, 4.33, 12.2], [-8.74, 4.27, 15.84], [-3.75, 2.16, 6.57], [-3.74, -0.01, 9.34], [-1.8, 1.1, 12.5], [-3.05, -0.94, 15.86], [-5.62, 5.41, 6.57], [-5.61, 3.24, 9.34], [-3.78, 4.25, 12.3], [-5.92, 2.44, 15.19], [-7.5, 8.65, 6.57], [-7.49, 6.48, 9.34], [-5.46, 7.62, 12.11], [-7.44, 6.97, 14.85], [-9.37, -7.58, 6.57], [-13.11, 3.24, 9.34], [-11.01, 4.33, 12.42], [-9.09, -9.26, 15.26], [-1.87, 5.41, 6.57], [-1.86, 3.24, 9.34], [-9.63, -5.3, 12.35], [-2.6, 2.94, 15.48], [-3.75, 8.65, 6.57], [-3.74, 6.48, 9.34], [-11.22, -1.95, 12.45], [-4.2, 6.02, 14.91], [-1.87, -1.09, 6.57], [-5.61, 9.73, 9.34], [-3.6, 11.06, 12.3], [-4.73, 9.32, 14.88], [-5.85, -4.36, 28.12], [-8.35, 4.3, 28.12], [-6.64, 1.82, 26.5], [-5.73, -1.35, 26.49], [-7.05, 7.02, 26.5], [-7.85, -3.07, 26.77], [-9.36, 2.14, 26.77], [-9.71, 6.25, 26.77], [-8.35, 4.3, 25.23], [-5.85, -4.36, 25.23], [-7.56, -1.88, 23.71], [-6.59, 8.86, 23.72], [-7.15, -7.08, 23.72], [-8.24, -4.63, 23.77], [-10.51, 3.25, 23.77], [-8.17, 6.69, 23.77], [-5.83, -4.36, 22.3], [-8.32, 4.3, 22.28], [-6.65, 1.82, 20.85], [-5.72, -1.34, 20.88], [-7.04, 7.02, 20.83], [-7.84, -3.03, 20.87], [-9.34, 2.11, 20.82], [-9.77, 6.24, 20.87], [-8.43, 4.35, 19.33], [-5.86, -4.38, 19.36], [-7.55, -1.89, 18.24], [-6.6, 8.86, 17.97], [-7.15, -7.09, 18.15], [-8.21, -4.61, 17.89], [-10.57, 3.19, 17.95], [-8.25, 6.7, 17.85], [-3.98, 3.21, 28.12], [-2.72, -1.11, 28.12], [-4.77, 9.39, 26.5], [-3.85, 6.23, 26.49], [-1.43, 1.6, 26.5], [-5.98, 4.5, 26.77], [-3.73, -3.27, 26.77], [-4.09, 0.84, 26.77], [-2.73, -1.11, 25.23], [-3.98, 3.21, 25.23], [-5.68, 5.7, 23.71], [-10.34, -6.29, 23.72], [-5.28, 0.49, 23.72], [-6.36, 2.95, 23.77], [-4.89, -2.16, 23.77], [-2.55, 1.28, 23.77], [-4.0, 3.23, 22.26], [-2.75, -1.12, 22.29], [-4.77, 9.38, 20.87], [-3.87, 6.22, 20.83], [-1.43, 1.6, 20.91], [-5.97, 4.54, 20.73], [-3.7, -3.3, 20.78], [-4.12, 0.85, 20.77], [-2.65, -1.16, 19.33], [-3.93, 3.29, 19.22], [-5.7, 5.69, 17.98], [-10.27, -6.31, 18.14], [-5.28, 0.54, 18.11], [-6.43, 3.03, 18.1], [-4.88, -2.13, 18.06], [-2.54, 1.24, 18.03], [-11.48, 1.05, 28.12], [-10.23, -3.28, 28.12], [-8.52, -5.76, 26.5], [-11.35, 4.06, 26.49], [-8.93, -0.56, 26.5], [-4.1, 12.08, 26.77], [-1.86, 4.31, 26.77], [-11.59, -1.33, 26.77], [-10.23, -3.28, 25.23], [-11.48, 1.05, 25.23], [-9.43, -9.45, 23.71], [-8.47, 1.28, 23.72], [-3.4, 8.07, 23.72], [-4.49, 10.52, 23.77], [-3.01, 5.42, 23.77], [-10.05, -0.88, 23.77], [-11.47, 1.02, 22.3], [-10.24, -3.27, 22.29], [-8.52, -5.77, 20.9], [-11.35, 4.06, 20.92], [-8.93, -0.55, 20.88], [-4.09, 12.13, 20.91], [-1.82, 4.27, 20.84], [-11.63, -1.35, 20.77], [-10.24, -3.33, 19.33], [-11.53, 1.04, 19.33], [-9.44, -9.43, 18.31], [-8.45, 1.29, 18.08], [-3.39, 8.07, 17.99], [-4.46, 10.62, 17.7], [-2.92, 5.38, 17.71], [-10.04, -0.91, 18.05]], "largest_force_eV_per_A": 0.066}, "notes_on_the_results": {"warnings": ["The joined cell has rearranged, moving an atom of La in La by 1.3 Å, and another search could end elsewhere.", "In the joined cell, through much of the slab of La, some distances between neighbours have changed by about 0.3 Å beyond any strain, so it may no longer have the structure that is named."]}, "run_times": ["structure search with the learned potential PET-MAD and D3 (148 atoms): 468 s on 16 vCPUs (AMD EPYC).", "r²SCAN+rVV10 relaxation of a slab in our DFT code, 7 runs (52 to 148 atoms): 243 to 4,683 s each on 16 vCPUs (AMD EPYC).", "r²SCAN+rVV10 single point of a slab in our DFT code, 2 runs (148 atoms): 987 to 1,281 s each on 60 vCPUs (Intel Xeon).", "r²SCAN+rVV10 single point of a slab in our DFT code (52 atoms): 316 s on 16 vCPUs (AMD EPYC).", "r²SCAN+rVV10 relaxation of a slab in our DFT code, 4 runs (96 to 148 atoms): 98 to 1,803 s each on 16 vCPUs (AMD EPYC).", "r²SCAN+rVV10 single point of a slab in our DFT code, 3 runs (96 atoms): 142 to 426 s each on 16 vCPUs (AMD EPYC).", "r²SCAN+rVV10 single point of a slab in our DFT code (148 atoms): 353 s on 60 vCPUs (Intel Xeon)."]}